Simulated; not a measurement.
{"material": "amorphous Si₀.₈Hf₀.₂O₁.₇₁N₀.₁₉ on 4H-SiC", "family": "amorphous insulators on GaN and silicon carbide", "design": {"channel": "4H-SiC", "host": "Si", "guest": "Hf", "share": 0.2, "nitrogen": 0.1}, "what": "one cell of amorphous Si₀.₈Hf₀.₂O₁.₇₁N₀.₁₉", "formula": "Hf8N8O68Si32", "method": "Quenched from the melt with the learned potential PET-MAD, which also gave the vibrations, and relaxed with its cell in r²SCAN (our DFT code). The gap with vibrations is from one snapshot, so its difference from the gap at rest is noisy. A gap is at Γ. It passes over one filled level for every 20 anions, and up to as many empty ones that are spread over fewer than ten atoms. The optical permittivity is from r²SCAN in VASP.", "check_against_measurements": {"summary": "Barriers for holes were compared with 18 photoemission values from three groups, mostly of simple oxides on GaN. A change of insulator within one group's values was 0.63 eV off, against 1.03 eV for predicting no change, but among the metal oxides alone it was hardly better than predicting no change. Barriers for electrons failed the same check (1.6 eV off, no better than no change), and oxynitrides, the interface's own dipole and the other properties are unchecked.", "properties": {"barrier for holes": {"bar": "missed, with an error in a change of 0.63 eV, where 0.5 was allowed and predicting no change gives 1.03", "least_change_taken_as_resolved": "0.65 eV"}}, "failed": {"barrier for electrons": "an error in a change of 1.63 eV, against a bar of 0.50 and 1.60 for predicting no change"}}, "known_limit": "Against 12 measured cases on GaN and SiC, ten of this method's conduction edges were within about 0.8 eV, as often high as low. MgO's was about 3 eV too low, and that of an oxide of Al and Ti 1.5 eV too high. So a change in the barrier for electrons between insulators was no better than predicting none.", "caveats": ["By our own rule, a cell is partly crystallised if its cations' strongest Bragg peak is over half a perfect crystal's. Glassy ones have 0.15 to 0.4 of it, and some lie between.", "The hybrid's gaps of these glasses can miss those of real films by about 2 eV either way. Silica's is 9.9 eV against a measured 8.9 (Afanas'ev and Stesmans, 2000), and MgO's barriers on GaN are 2.3 eV for holes and 0.1 for electrons, against a measured 1.2 and 2.8 (Supardan and colleagues, 2019)."], "quench_ps": 13.8, "partly_crystallised": false, "density_g_cm3": 3.147, "optical_permittivity_zz": 2.401, "gap_ev": {"r2scan": 4.922, "hse06": 5.891, "dielectric_dependent_pbe0": 8.254, "dielectric_dependent_pbe0_with_vibrations": 8.298}, "cations": {"Hf": {"anions_around": 5.0, "median_bond_angstrom": 1.989}, "Si": {"anions_around": 3.969, "median_bond_angstrom": 1.627}}, "largest_force_left_ev_angstrom": 0.049, "structure_from_learned_potential": {"lattice_angstrom": [[12.335, 0.0, 0.0], [0.0, 12.335, 0.0], [0.0, 0.0, 12.335]], "sites_fractional": [["N", 0.7102, 0.9661, 0.154], ["O", 0.3155, 0.2547, 0.8507], ["N", 0.5152, 0.9531, 0.1878], ["O", 0.311, 0.9006, 0.5406], ["O", 0.442, 0.0414, 0.465], ["O", 0.3666, 0.7907, 0.1589], ["O", 0.7537, 0.5175, 0.8179], ["Si", 0.0875, 0.3461, 0.4565], ["O", 0.6421, 0.3615, 0.1426], ["O", 0.6436, 0.7935, 0.6077], ["O", 0.582, 0.5406, 0.6911], ["N", 0.7404, 0.6009, 0.0503], ["O", 0.5581, 0.4671, 0.8965], ["O", 0.5788, 0.978, 0.9703], ["Si", 0.0605, 0.7239, 0.9071], ["O", 0.1336, 0.6481, 0.8288], ["Si", 0.6756, 0.9019, 0.6749], ["Si", 0.5067, 0.9392, 0.8679], ["O", 0.191, 0.4068, 0.401], ["O", 0.2031, 0.0506, 0.9307], ["O", 0.3122, 0.9916, 0.1182], ["Si", 0.562, 0.3039, 0.4656], ["Si", 0.4013, 0.9181, 0.4469], ["Si", 0.8548, 0.7965, 0.8034], ["Si", 0.6044, 0.7584, 0.4873], ["O", 0.8612, 0.6434, 0.4062], ["Si", 0.3833, 0.9156, 0.199], ["O", 0.0457, 0.0473, 0.532], ["O", 0.412, 0.0242, 0.8529], ["Hf", 0.6375, 0.5201, 0.1547], ["Si", 0.0365, 0.5202, 0.6195], ["Si", 0.735, 0.735, 0.0256], ["O", 0.263, 0.5833, 0.2893], ["O", 0.8195, 0.7883, 0.1143], ["O", 0.4514, 0.8201, 0.8967], ["O", 0.7176, 0.5683, 0.2809], ["Hf", 0.9284, 0.9794, 0.4245], ["O", 0.233, 0.917, 0.7414], ["N", 0.6321, 0.6193, 0.4832], ["O", 0.2983, 0.197, 0.0536], ["Si", 0.6894, 0.0742, 0.4816], ["O", 0.8178, 0.0887, 0.4622], ["Hf", 0.9183, 0.3106, 0.2349], ["N", 0.9873, 0.8241, 0.8363], ["O", 0.0526, 0.5491, 0.3569], ["Hf", 0.311, 0.1165, 0.777], ["O", 0.5771, 0.3307, 0.3388], ["O", 0.6069, 0.1562, 0.2182], ["O", 0.1526, 0.8092, 0.958], ["Si", 0.2893, 0.302, 0.9709], ["Si", 0.1656, 0.5006, 0.3121], ["Si", 0.8352, 0.5566, 0.7208], ["Hf", 0.2522, 0.5988, 0.7434], ["O", 0.9945, 0.6429, 0.9843], ["O", 0.0163, 0.0493, 0.3068], ["O", 0.3119, 0.7279, 0.672], ["O", 0.7762, 0.5182, 0.6092], ["Si", 0.6473, 0.5207, 0.5777], ["O", 0.1297, 0.8069, 0.5966], ["O", 0.1243, 0.077, 0.1223], ["Si", 0.1119, 0.1367, 0.5877], ["Si", 0.6207, 0.0276, 0.2444], ["O", 0.4914, 0.5666, 0.1916], ["O", 0.7739, 0.2749, 0.285], ["O", 0.4341, 0.2705, 0.4904], ["O", 0.1573, 0.1227, 0.7058], ["Si", 0.7311, 0.6472, 0.3841], ["Hf", 0.1251, 0.9259, 0.8588], ["O", 0.9093, 0.4432, 0.1463], ["O", 0.5812, 0.9269, 0.7618], ["O", 0.9544, 0.5018, 0.7221], ["O", 0.0161, 0.4208, 0.5369], ["O", 0.6769, 0.996, 0.5861], ["Si", 0.6257, 0.5463, 0.8151], ["O", 0.9303, 0.855, 0.5359], ["Hf", 0.3526, 0.6343, 0.1645], ["O", 0.1395, 0.248, 0.531], ["Si", 0.0237, 0.7653, 0.5333], ["N", 0.6041, 0.7789, 0.046], ["O", 0.4418, 0.6188, 0.9906], ["Si", 0.4325, 0.4935, 0.9278], ["O", 0.3877, 0.394, 0.0005], ["O", 0.7834, 0.7774, 0.9118], ["O", 0.6443, 0.0124, 0.3719], ["O", 0.95, 0.1842, 0.15], ["O", 0.9643, 0.6761, 0.2193], ["Si", 0.9784, 0.6575, 0.3457], ["O", 0.6087, 0.4044, 0.5333], ["N", 0.1701, 0.3646, 0.9844], ["Si", 0.2368, 0.0805, 0.0588], ["O", 0.361, 0.5153, 0.8224], ["Si", 0.2495, 0.8368, 0.6356], ["O", 0.8587, 0.8969, 0.304], ["O", 0.4055, 0.1336, 0.6509], ["O", 0.4913, 0.8217, 0.4605], ["O", 0.1644, 0.5121, 0.6472], ["O", 0.9356, 0.9716, 0.121], ["Si", 0.5205, 0.7222, 0.9487], ["Si", 0.65, 0.2774, 0.2426], ["Si", 0.4672, 0.1488, 0.5366], ["Si", 0.0065, 0.0689, 0.1784], ["O", 0.0094, 0.3006, 0.3644], ["Hf", 0.8994, 0.5931, 0.102], ["O", 0.7916, 0.8907, 0.7358], ["N", 0.6051, 0.1793, 0.5133], ["O", 0.2394, 0.5707, 0.0637], ["O", 0.1343, 0.4402, 0.1954], ["O", 0.8463, 0.6862, 0.7317], ["O", 0.6862, 0.7739, 0.3818], ["Si", 0.8334, 0.9065, 0.1768], ["Si", 0.6005, 0.9147, 0.0839], ["O", 0.3481, 0.9167, 0.3269], ["O", 0.0067, 0.6407, 0.5755], ["Si", 0.1788, 0.4576, 0.0739], ["O", 0.5965, 0.6681, 0.8563], ["O", 0.0481, 0.7531, 0.4029]]}, "structure_after_r2scan": {"lattice_angstrom": [[12.218, -0.333, 0.06], [-0.333, 12.172, 0.042], [0.06, 0.042, 12.524]], "sites_fractional": [["N", 0.7224, 0.9686, 0.1531], ["O", 0.317, 0.2728, 0.8594], ["N", 0.5245, 0.963, 0.1762], ["O", 0.2971, 0.8765, 0.5167], ["O", 0.4457, 0.0265, 0.4847], ["O", 0.3655, 0.7886, 0.161], ["O", 0.7362, 0.5269, 0.8206], ["Si", 0.0773, 0.337, 0.4774], ["O", 0.6297, 0.3755, 0.1488], ["O", 0.6276, 0.783, 0.619], ["O", 0.5662, 0.5408, 0.6933], ["N", 0.7455, 0.5998, 0.0481], ["O", 0.5402, 0.4785, 0.9006], ["O", 0.6035, 0.9845, 0.9645], ["Si", 0.0618, 0.7467, 0.8943], ["O", 0.1213, 0.6573, 0.8224], ["Si", 0.6723, 0.8987, 0.6713], ["Si", 0.5198, 0.9565, 0.8675], ["O", 0.1798, 0.4143, 0.4288], ["O", 0.2219, 0.0565, 0.9245], ["O", 0.3225, 0.989, 0.1107], ["Si", 0.5798, 0.2958, 0.4666], ["Si", 0.4023, 0.908, 0.4421], ["Si", 0.8556, 0.8058, 0.7995], ["Si", 0.5992, 0.7531, 0.4954], ["O", 0.8469, 0.6189, 0.4029], ["Si", 0.3915, 0.9167, 0.1931], ["O", 0.0422, 0.0403, 0.5481], ["O", 0.4358, 0.0513, 0.8562], ["Hf", 0.6187, 0.5334, 0.1482], ["Si", 0.0163, 0.5058, 0.6284], ["Si", 0.7398, 0.7366, 0.0224], ["O", 0.2483, 0.5821, 0.2963], ["O", 0.825, 0.7922, 0.1096], ["O", 0.4542, 0.8387, 0.9011], ["O", 0.6868, 0.5881, 0.2757], ["Hf", 0.9341, 0.9748, 0.4226], ["O", 0.2402, 0.9141, 0.7221], ["N", 0.6179, 0.6127, 0.4852], ["O", 0.3123, 0.2006, 0.0544], ["Si", 0.6932, 0.0688, 0.4755], ["O", 0.8234, 0.085, 0.4511], ["Hf", 0.9683, 0.3256, 0.2366], ["N", 0.9894, 0.8437, 0.8245], ["O", 0.0274, 0.5137, 0.336], ["Hf", 0.326, 0.1353, 0.788], ["O", 0.6284, 0.3283, 0.3514], ["O", 0.6491, 0.1674, 0.2143], ["O", 0.1609, 0.832, 0.935], ["Si", 0.2817, 0.3091, 0.9824], ["Si", 0.1591, 0.4851, 0.3214], ["Si", 0.8239, 0.5607, 0.7258], ["Hf", 0.2371, 0.5954, 0.7443], ["O", 0.9891, 0.6778, 0.9808], ["O", 0.0399, 0.0363, 0.3119], ["O", 0.3083, 0.7189, 0.6656], ["O", 0.7641, 0.5273, 0.6153], ["Si", 0.6351, 0.5195, 0.5835], ["O", 0.1214, 0.787, 0.5974], ["O", 0.1388, 0.074, 0.119], ["Si", 0.1103, 0.1297, 0.6074], ["Si", 0.6343, 0.0352, 0.2372], ["O", 0.4658, 0.5624, 0.1796], ["O", 0.8101, 0.3299, 0.2421], ["O", 0.4482, 0.2557, 0.4702], ["O", 0.1586, 0.1102, 0.723], ["Si", 0.7184, 0.6451, 0.3871], ["Hf", 0.1318, 0.9477, 0.8327], ["O", 0.9916, 0.4541, 0.1047], ["O", 0.5841, 0.941, 0.7562], ["O", 0.9343, 0.493, 0.7319], ["O", 0.9924, 0.4034, 0.5487], ["O", 0.6806, 0.9779, 0.5694], ["Si", 0.6091, 0.5555, 0.8145], ["O", 0.9326, 0.8387, 0.5185], ["Hf", 0.3283, 0.6302, 0.1613], ["O", 0.1327, 0.2484, 0.5589], ["Si", 0.0185, 0.7446, 0.5271], ["N", 0.6075, 0.7799, 0.0437], ["O", 0.4244, 0.6336, 0.9869], ["Si", 0.4151, 0.5058, 0.9318], ["O", 0.3726, 0.4117, 0.0139], ["O", 0.7845, 0.7849, 0.9085], ["O", 0.6401, 0.0176, 0.3645], ["O", 0.9761, 0.1859, 0.1733], ["O", 0.9496, 0.6632, 0.2204], ["Si", 0.9656, 0.6312, 0.3424], ["O", 0.6032, 0.3968, 0.5456], ["N", 0.1565, 0.3486, 0.9997], ["Si", 0.2514, 0.0796, 0.0542], ["O", 0.3417, 0.5188, 0.8287], ["Si", 0.2458, 0.8248, 0.6249], ["O", 0.8622, 0.8942, 0.3024], ["O", 0.4059, 0.1489, 0.6507], ["O", 0.4895, 0.8126, 0.4585], ["O", 0.1444, 0.5008, 0.6562], ["O", 0.9481, 0.9749, 0.1261], ["Si", 0.5151, 0.7344, 0.9472], ["Si", 0.68, 0.2959, 0.2369], ["Si", 0.4729, 0.1434, 0.5388], ["Si", 0.0272, 0.0659, 0.1868], ["O", 0.0115, 0.2805, 0.3808], ["Hf", 0.9094, 0.5952, 0.0875], ["O", 0.79, 0.8925, 0.7283], ["N", 0.6158, 0.1724, 0.521], ["O", 0.1984, 0.5622, 0.0817], ["O", 0.1441, 0.4002, 0.2182], ["O", 0.8518, 0.6906, 0.7351], ["O", 0.693, 0.7763, 0.4004], ["Si", 0.8414, 0.9072, 0.1767], ["Si", 0.6127, 0.9199, 0.0786], ["O", 0.3627, 0.9238, 0.3205], ["O", 0.9873, 0.6218, 0.5751], ["Si", 0.1309, 0.4428, 0.0857], ["O", 0.5841, 0.6797, 0.8516], ["O", 0.0496, 0.7168, 0.4024]]}, "run_times": ["r²SCAN and HSE06 on the channel's crystal in our DFT code (8 atoms): 8 s on 16 vCPUs (Intel Xeon).", "melt, quench and vibrations of the glass with PET-MAD, 6 runs (116 atoms): 3,209 to 3,481 s each on 4 vCPUs (AMD EPYC).", "r²SCAN relaxation of the glass in our DFT code, 6 runs (116 atoms): 228 to 942 s each on 16 vCPUs (AMD EPYC, Intel Xeon).", "levels of the glass in our DFT code, once with HSE06 and twice with dielectric-dependent PBE0, 6 runs (116 atoms): 462 to 1,252 s each on 16 vCPUs (AMD EPYC, Intel Xeon).", "melt and quench of the insulator on the channel with PET-MAD, 10 runs (281 atoms): 629 to 1,725 s each on 16 vCPUs (AMD EPYC, Intel Xeon).", "r²SCAN relaxation of the stack in our DFT code, 10 runs (377 atoms): 152 to 531 s each on 16 vCPUs (AMD EPYC, Intel Xeon)."]}